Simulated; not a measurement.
{"step": "CH3C(CH2)NCHC* → CH2C(CH2)NCHC* + H*", "face": "δ-Ni₂Si(100)", "about": "Part of a network of reactions for the thermal atomic layer deposition of Ni2Si on itself. The slab was cut from the crystal at rev-vdW-DF2's lattice (a = 5.016, b = 3.715, c = 7.040 Å), and is 6.9 Å thick, with its lowest 44% of atoms held and Ni outermost. In rev-vdW-DF2 it had the lowest surface energy, by only 1 to 3%, of 57 endings of 9 low-index faces that aren't polar, each in its smallest cell, at chemical potentials midway between those of the film's equilibria with its two neighbouring solids. In rev-vdW-DF2's tests of this slab with Cl, CO and an adatom, a finer k-mesh than the energies' moved an energy of adsorption by up to 0.007 eV (0.5%), a wider cell (where the site was the same) by 0.009 eV (0.7%), and more held layers by 0.07 eV (5.0%), where the percentages are of those energies' mean size. The film is taken to be this form of the crystal, though it may grow in another, or be amorphous.", "method": "Plane-wave PAW DFT in our DFT code. rev-vdW-DF2 made the structures and vibrations, from starts that learned potentials proposed, and r²SCAN+rVV10, optB88-vdW and RPBE are single points on those structures. optB88-vdW is close kin to rev-vdW-DF2, so their agreement shows little, and RPBE has no dispersion, so it binds large fragments too weakly. A star marks what is adsorbed. Each fragment is alone in its cell on a clean face, where a film that grows is crowded and rough. Energies are electronic, with no zero-point energy unless they say so. The slab is Ni48Si24, with its lowest 32 atoms held, in a cell of 1.05 nm² by 22.5 Å, with a dipole correction. Its k-mesh is 2×2 shifted for structures and 3×3 for energies, which are extrapolated from a Gaussian smearing of 0.2 eV. Each energy had a search for lower electronic states. rev-vdW-DF2's also tested for a magnet, and the other methods have spin only where it found one. Wavenumbers are with the slab held still, so by the reduced mass the stretch of a bond to one of its atoms is too low, by up to about half where that atom is much the lighter. Reactants and products are each at their lowest found, and apart, from runs that aren't among those timed here. Atoms count as bonded within 1.22 times the sum of their covalent radii plus 0.1 Å, and hollows of different stacking aren't told apart.", "search": "The learned potential PET-MAD began 18 scans and 40 guesses with the bonds half made, and refined the lowest, which it also tried at 24 other places. Another learned potential climbed from 32 copies of the lowest tops. DFT tried 4 of the lowest paths, and a lower one may exist. Moves between sites and conformers are taken to be faster than the step. One calculator jumped between all these structures, which is the likely cause of any warning on its trajectory's energy.", "known_errors": ["Against 15 barriers of small molecules on Ru, Rh, Ir and NiAl, derived from measurements (three are those of functionals that match molecular beams, one of them RPBE), the mean absolute error was 0.41 eV (46% of the mean size) in rev-vdW-DF2, 0.50 (55%) in r²SCAN+rVV10, 0.35 (39%) in optB88-vdW and 0.16 (18%) in RPBE. On average rev-vdW-DF2 put the 7 from the gas 0.56 eV (77%) too low, the 5 splittings on the surface 0.29 eV (31%) too low and the 3 recombinations 0.28 eV (22%) too high. In rev-vdW-DF2, 29 differences between them of over 0.2 eV (0.87 on average) were 58% off, and 86% had the right sign. So rev-vdW-DF2 missed our pass mark (0.2 eV and 25%, with differences under 50% off and 85% right in sign). RPBE met it. Trends between faces are barely tested. No measured case had a halogen, a precursor or a large ligand, or was on Mo or a silicide.", "A random 162 steps were searched again on PET-MAD alone, about three times as hard and from another seed. In rev-vdW-DF2 its top was over 0.1 eV lower (about 14% of a typical barrier) in 24, and that much higher in 11. Only 10 of the lower ones were converged saddles that lead to the products, and those were at most 0.5 eV lower.", "As a test of the program alone, VASP made r²SCAN+rVV10 single points on the same structures for 1099 steps of smaller fragments without spin. Its barriers differed from our DFT code's by a mean 0.004 eV (0.6% of their mean size), and by at most 0.03."], "outcome": "The top is a saddle that was converged on DFT's forces, with a negative curvature along its mode. DFT relaxations from its two sides gave the structures before and after it. Those could stop at 0.05 eV/Å, so either may be a shelf and no true minimum.", "top_above_the_reactants_eV": {"rev-vdW-DF2": 0.87, "r²SCAN+rVV10": 0.87, "optB88-vdW": 0.98, "RPBE": 1.01, "range": "0.14 eV, 15% of their mean size (0.11 eV without RPBE)"}, "reaction_energy_eV": {"rev-vdW-DF2": 0.32, "r²SCAN+rVV10": 0.26, "optB88-vdW": 0.41, "RPBE": 0.47, "range": "0.21 eV, 58% of their mean size (0.15 eV without RPBE)", "signs": "agree"}, "rates": {"about": "By transition-state theory, at kT/h over the highest in free energy of the top and the two sides, with no tunnelling, diffusion or count of equivalent paths. Where two fragments meet, a constant is per site, and is to be multiplied by both coverages. The adsorbate's atoms vibrate harmonically on a rigid slab, with imaginary modes and those under 50 cm⁻¹ raised to that, which understates the entropy of what is loosely bound.", "°C": [200, 300, 400], "forward": {"rev-vdW-DF2_zero_point_change_to_the_top_eV": -0.15, "rev-vdW-DF2_prefactor_over_the_top_at_300_°C_per_s": "3.2e+12", "log10_rate_constant_per_s": {"rev-vdW-DF2": [4.8, 6.2, 7.2], "r²SCAN+rVV10": [4.8, 6.2, 7.2], "optB88-vdW": [3.7, 5.3, 6.4], "RPBE": [3.3, 4.9, 6.1], "range": [1.5, 1.3, 1.1], "range_without_RPBE": [1.1, 0.9, 0.8]}}, "backward": {"rev-vdW-DF2_zero_point_change_to_the_top_eV": 0.0, "rev-vdW-DF2_prefactor_over_the_top_at_300_°C_per_s": "8.9e+12", "log10_rate_constant_per_s": {"rev-vdW-DF2": [7.1, 8.2, 8.9], "r²SCAN+rVV10": [6.4, 7.6, 8.4], "optB88-vdW": [6.9, 8.0, 8.8], "RPBE": [7.1, 8.2, 8.9], "range": [0.7, 0.6, 0.5], "range_without_RPBE": [0.7, 0.6, 0.5]}}}, "in_rev-vdW-DF2": {"apart": {"CH3C(CH2)NCHC*": "C to 3 Ni and 1 Si; N to 1 Si; C to 1 Ni (×2)", "CH2C(CH2)NCHC*": "C to 3 Ni and 1 Si; N to 1 Si; C to 1 Ni (×3)", "H*": "H to 2 Ni"}, "along_the_path": {"before": {"eV_against_the_top_on_the_structures_mesh": -0.85, "parting_C9–H11_Å": 1.11, "bonded": "C to 3 Ni and 1 Si; N to 1 Si; C to 1 Ni (×2)"}, "top": {"eV_against_the_top_on_the_structures_mesh": 0.0, "parting_C9–H11_Å": 1.64, "bonded": "C to 3 Ni and 1 Si; N to 1 Si; C to 1 Ni (×3); H to 1 Ni"}, "after": {"eV_against_the_top_on_the_structures_mesh": -0.59, "parting_C9–H11_Å": 2.6, "bonded": "C to 3 Ni and 1 Si; N to 1 Si; C to 1 Ni (×3); H to 2 Ni"}}, "at_the_top": {"bonds_to_the_slab_Å": {"C1–Si(s)": [1.88], "C1–Ni(s)": [1.95, 1.99, 2.16], "N4–Si(s)": [1.9], "C5–Ni(s)": [2.2], "C6–Ni(s)": [2.02], "C9–Ni(s)": [2.14], "H11–Ni(s)": [1.5]}, "own_bonds_Å": {"C1–C2": 1.43, "C2–N4": 1.34, "N4–C5": 1.44, "C5–C6": 1.41, "C5–C9": 1.49}, "bader_charge_e": -1.7, "bader_charges_e": {"C1": -1.02, "C2": 0.48, "N4": -1.37, "C5": 0.26, "C6": -0.12, "C9": -0.12}, "work_function_eV": {"clean": 4.95, "with_it": 4.21}, "d_band_centre_of_the_bonded_atoms_when_clean_eV": -1.52, "largest_move_of_a_slab_atom_Å": 0.79, "wavenumbers_cm-1": "931i 133 186 204 281 293 342 351 381 404 450 468 537 605 649 689 712 787 831 857 948 998 1125 1142 1218 1246 1326 1359 1405 1447 1898 2992 3033 3034 3043 3123", "structure_Å": "C1 0.00 0.00 0.17; C2 0.67 0.73 1.20; H3 0.14 1.17 2.06; N4 1.99 0.90 1.08; C5 2.75 1.99 1.64; C6 4.08 1.71 2.00; H7 4.63 2.47 2.56; H8 4.38 0.67 2.16; C9 2.08 3.29 1.94; H10 2.58 3.79 2.77; H11 2.58 4.65 1.18; H12 1.01 3.19 2.18; Ni(s) 0.54 0.62 -1.83; Si(s) -1.34 -1.31 0.12; Ni(s) -1.54 0.99 -0.60; Ni(s) 0.96 -1.47 -0.70; Si(s) 2.63 0.26 -0.59; Ni(s) 4.23 2.00 0.02; Ni(s) 1.61 4.27 0.09"}}, "notes_on_the_results": {"doubts": ["CH3C(CH2)NCHC* moves an atom of the slab by 0.8 Å, so it doesn't simply lie on the face as that was cut.", "CH2C(CH2)NCHC* moves an atom of the slab by 0.78 Å, so it doesn't simply lie on the face as that was cut.", "The top moves an atom of the slab by 0.79 Å, so it doesn't simply lie on the face as that was cut."]}, "run_times": ["a search for a fragment's poses with the learned potential PET-MAD (84 atoms): 845 s on 16 vCPUs (Intel Xeon).", "a search for a step's saddles with the learned potential PET-MAD (84 atoms): 780 s on 16 vCPUs (Intel Xeon).", "rev-vdW-DF2 search for a saddle and its ends in our DFT code, with the learned potential PET-MAD choosing the steps, 2 runs (84 atoms): 582 to 637 s each on 16 vCPUs (AMD EPYC).", "rev-vdW-DF2 relaxation of a slab in our DFT code (72 atoms): 23 s on 16 vCPUs (AMD EPYC).", "rev-vdW-DF2 single point on a slab in our DFT code, with a search for lower electronic states, 3 runs (72 to 84 atoms): 21 to 428 s each on 16 vCPUs (AMD EPYC).", "r²SCAN+rVV10 single point on a slab in our DFT code, with a search for lower electronic states, 2 runs (72 to 84 atoms): 89 to 144 s each on 16 vCPUs (AMD EPYC).", "optB88-vdW single point on a slab in our DFT code, with a search for lower electronic states, 2 runs (72 to 84 atoms): 32 to 158 s each on 16 vCPUs (AMD EPYC, Intel Xeon).", "RPBE single point on a slab in our DFT code, with a search for lower electronic states, 2 runs (72 to 84 atoms): 26 to 53 s each on 16 vCPUs (AMD EPYC, Intel Xeon).", "searches for saddles and their ends with a learned potential, and not DFT (84 atoms): 12 s on one shared H100.", "rev-vdW-DF2 force constants of an adsorbate by finite differences in our DFT code, 2 runs (84 atoms): 768 to 849 s each on 16 vCPUs (AMD EPYC, Intel Xeon)."]}